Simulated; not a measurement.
{"formula": "Y3Pt2AuZn3", "space_group": "P-62m", "property": "electric field gradients and quadrupole couplings", "method": {"name": "r²SCAN", "program": "dft", "known_error": "These runs use's own PAW data, which differ from the ground state's."}, "notes": ["The gradients are for atoms at rest. Vzz is the tensor's principal value of largest size. A coupling is the size of eQVzz/h, for the isotope's tabulated quadrupole moment Q (Stone, IAEA, INDC(NDS)-0833, 2021).", "Spin–orbit coupling is left out, which can move the gradients at and beside Pt and Au. In our tests it moved some heavy elements' by next to nothing, and Bi's in Bi₂Se₃ by over half.", "We haven't compared a gradient at Pt with measurement, so the known error doesn't cover it."], "caution": "Some of these results are doubtful; see the notes after them.", "structure": {"cell": {"a": 7.308, "c": 3.849}, "sites": [["Y", "3f", 0.4095, 0, 0], ["Pt", "2d", "1/3", "2/3", 0.5], ["Au", "1a", 0, 0, 0], ["Zn", "3g", 0.7432, 0, 0.5]], "relaxed_in": "r²SCAN", "starting_structure": "a calculated one from the Open Quantum Materials Database"}, "values": {"sites": {"Y": {"Vzz_1e21_V_per_m2": 2.85, "asymmetry": 0.74}, "Pt": {"Vzz_1e21_V_per_m2": 29.1, "asymmetry": 0.0}, "Au": {"Vzz_1e21_V_per_m2": 5.93, "asymmetry": 0.0, "Vzz_axis": "along c", "isotope": "197Au", "quadrupole_coupling_size_MHz": 78.5, "highest_NQR_line_MHz": 39.2}, "Zn": {"Vzz_1e21_V_per_m2": -0.75, "asymmetry": 0.85, "isotope": "67Zn", "quadrupole_coupling_size_MHz": 2.2, "highest_NQR_line_MHz": 0.596}}}, "ground_state": {"method": "r²SCAN", "program": "dft", "energy_above_hull_meV_per_atom": 7, "magnetic_order": "none"}, "notes_on_the_results": {"notes": ["By Löwdin's projections in the DFT code, Au's d orbitals hold 9.68 electrons, and dxy + dx²−y² − (dxz + dyz)/2 − dz² is −0.03, with z along the axis of Vzz. These counts move charge from anions to cations, so they compare only between sites with like neighbours, and to about 0.03 electron. A positive imbalance makes Vzz more positive, but uneven p orbitals, which aren't counted, often outweigh it.", "The gradient at Pt is what is left of large parts that cancel.", "The gradient at Au is less sure than the known error says. Those of linear gold(I) were 11 to 38% too small, and those of square-planar gold(III) up to 1.9 mm/s off, most of all where the measured one is near zero.", "At Y, Pt and Zn, a coarser mesh of k-points may change the gradient by up to a quarter, or by 0.04 × 10²¹ V/m² where it is small.", "Where the asymmetry is near 1, Vzz's sign and axis say little."]}, "run_times": {"this_property": ["r²SCAN single point with electric field gradients (9 atoms, 2,541 k-points): 2.4 min on 4 vCPUs (Intel Xeon).", "r²SCAN single point with electric field gradients on a coarser k-mesh as a check (9 atoms, 1,377 k-points): 90 s on 4 vCPUs (Intel Xeon).", "r²SCAN single point (9 atoms, 637 k-points): 32 s on 4 vCPUs (AMD EPYC).", "Together these used 18 vCPU-minutes."]}}